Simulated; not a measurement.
{"material": "amorphous Si₆₂B₁₈H₁₅C₅ at 2.402 g/cm³", "nominal_atomic_percent": {"B": 18.0, "C": 5.0, "H": 15.0, "Si": 62.0}, "how_its_cells_were_made": "Learned potentials (NEPs) cooled 6 melts of about 112 atoms (starting temperature 2200 to 2700 K) at 4.8 to 23 K/ps, at the stated density. Of several coolings of each, the amorphous one of lowest energy was annealed by the learned potential PET-MAD. The amorphous ones were 6 from NEP89. VASP, in r²SCAN+rVV10 without spin, then relaxed each glass's atoms at 0 K. Springs hindered gas molecules from forming while it was hot. The density is an input. So fast a quench leaves far more dangling bonds than a real film has, and the composition may really crystallise or unmix.", "remarks": ["Some of these results are doubtful; see the notes after them."], "cell": "Number 2 of 6. One cell's values scatter about the glass's.", "atoms_in_the_cell": {"B": 19, "C": 5, "H": 17, "Si": 68}, "structure": {"method": "A learned potential's quench, last relaxed in r²SCAN+rVV10 by our DFT code.", "cubic_cell_side_angstrom": 11.487, "positions_angstrom": {"B": [[6.71, 4.38, 0.79], [8.14, 5.36, 1.34], [0.12, 0.1, 8.65], [1.83, 4.66, 9.24], [1.86, 3.32, 10.22], [3.89, 1.17, 11.37], [0.37, 7.66, 2.17], [0.08, 4.34, 2.87], [1.44, 3.04, 8.62], [9.68, 8.78, 4.56], [0.19, 10.76, 5.29], [7.39, 4.36, 2.5], [11.08, 10.88, 10.2], [10.57, 9.43, 5.84], [10.49, 10.18, 8.77], [7.88, 7.06, 1.62], [5.12, 11.28, 7.2], [1.79, 11.4, 8.72], [7.96, 5.97, 2.97]], "C": [[6.86, 3.57, 10.85], [0.06, 4.66, 1.3], [4.46, 1.51, 9.95], [2.99, 11.38, 0.12], [0.52, 9.19, 1.89]], "H": [[1.49, 9.5, 1.48], [9.39, 10.45, 8.3], [2.33, 10.35, 8.91], [3.15, 10.89, 1.08], [5.29, 10.14, 6.83], [10.71, 7.28, 2.31], [0.33, 9.81, 2.77], [1.93, 0.15, 0.07], [7.69, 3.37, 3.1], [9.95, 7.92, 10.6], [8.73, 7.84, 1.31], [10.51, 0.23, 10.85], [0.36, 10.17, 10.78], [0.06, 0.1, 1.29], [11.47, 11.07, 4.15], [3.12, 10.63, 10.82], [11.26, 9.47, 1.14]], "Si": [[8.35, 0.4, 6.94], [8.29, 9.65, 6.07], [10.06, 2.97, 10.48], [6.19, 8.07, 2.01], [8.08, 4.6, 9.73], [9.02, 10.05, 3.15], [5.88, 3.23, 7.46], [6.74, 6.52, 9.7], [3.52, 8.23, 10.08], [6.92, 9.6, 4.18], [5.37, 7.73, 4.19], [10.07, 6.49, 10.17], [1.85, 4.46, 7.25], [8.01, 2.1, 10.95], [8.23, 6.26, 6.55], [1.66, 7.98, 8.55], [2.52, 7.86, 6.31], [3.24, 0.37, 6.92], [11.13, 2.13, 8.58], [3.98, 7.57, 0.84], [8.05, 4.08, 7.42], [4.17, 2.11, 1.64], [10.63, 11.39, 6.93], [6.12, 10.03, 0.8], [5.45, 0.14, 9.11], [2.59, 1.14, 3.04], [1.74, 7.11, 4.03], [3.34, 10.56, 3.85], [9.07, 1.02, 3.48], [8.96, 10.2, 10.14], [10.9, 2.45, 3.39], [0.23, 1.6, 5.39], [6.06, 5.46, 3.84], [11.27, 5.03, 6.45], [4.5, 6.39, 9.04], [2.57, 1.87, 5.3], [5.97, 1.24, 6.14], [11.16, 5.8, 4.23], [10.05, 2.99, 6.63], [11.07, 8.66, 7.67], [5.49, 11.43, 4.17], [6.93, 8.1, 7.16], [5.31, 3.17, 9.8], [9.88, 4.96, 0.4], [9.08, 6.81, 4.42], [4.75, 7.08, 6.75], [7.31, 8.69, 9.35], [3.14, 4.11, 5.36], [2.04, 4.84, 3.43], [2.09, 10.16, 5.79], [5.81, 0.54, 1.97], [2.79, 1.55, 9.03], [8.05, 2.11, 5.28], [8.44, 10.31, 0.9], [7.72, 0.52, 9.28], [6.39, 6.33, 0.42], [0.93, 6.27, 9.97], [3.58, 4.62, 10.39], [0.63, 1.35, 1.82], [5.22, 4.9, 5.95], [3.26, 5.39, 1.14], [5.37, 9.63, 10.15], [7.97, 1.04, 1.46], [5.13, 4.21, 2.04], [1.05, 6.21, 0.91], [3.45, 8.39, 2.98], [0.59, 3.11, 0.29], [10.13, 6.55, 7.82]]}}, "density": {"method": "It's an input.", "g_per_cm3": 2.4}, "pressure": {"method": "The static pressure at that density, in r²SCAN+rVV10 by our DFT code.", "known_error": "It was within 1.5 GPa of VASP's in 19 films. It depends on the quench, and isn't a prediction of a deposited film's stress.", "gpa": 3.4}, "thermal_conductivity": {"method": "Calculated by the harmonic theory of Allen and Feldman, in r²SCAN+rVV10 without spin, by our plane-wave PAW DFT code. That relaxed the cell's atoms again at its volume, to 0.003 eV/Å, and found its force constants by perturbation theory, at 500 eV and the k-point (¼, ¼, ¼). They were interpolated to 4×4×4 wavevectors. The long-ranged forces of the Born charges are left out in this cell, where the filled and empty levels at that k-point, which may be a defect's, lie within 0.5 eV, and the levels there are smeared by 0.05 eV. A mode's diffusivity sums its couplings to the others by the heat flux, and we gave that sum's delta function a Gaussian's standard deviation of 1.2 meV, which is four spacings of the lower half of the modes. The modes have Bose–Einstein statistics, and the structure is frozen at every temperature. Anharmonicity, the long free paths of sound waves, any electrons' heat and a film's interfaces are left out.", "known_error": "It failed its check, and can read far too low. For 17 films of silicon nitride, silicon and carbon at room temperature, it gave a median 0.7 of the measured value, and 0.4 to 1.0 for eight in ten. It told them apart no better than one constant does. Hydrogenated silicon came out at a third of the measured value, and a bulk diamond-like carbon at under a tenth. Three carbon films read 0.8 to 1.5 at room temperature, and 0.4 to 0.9 at 100 K.", "cautions": ["Some of these results are doubtful; see the notes after them."], "at_300_k_w_per_m_k": 0.671, "along_x_y_and_z_at_300_k_w_per_m_k": [0.61, 0.633, 0.772], "by_temperature_w_per_m_k": {"100 K": 0.398, "150 K": 0.524, "200 K": 0.598, "250 K": 0.643, "300 K": 0.671, "400 K": 0.703, "500 K": 0.72, "600 K": 0.729}, "notes_on_the_results": {"cautions": ["In this cell, halving or doubling the Gaussian changes the value at 100 K by 10%."]}}, "notes_on_the_results": {"remarks": ["The cells together hold free molecules, which a real film might lose: 1 CH4."]}, "run_times": ["r²SCAN+rVV10 relaxation, perturbation theory and Allen–Feldman sums in our DFT code (109 atoms): 702 s on 16 vCPUs (AMD EPYC)."]}